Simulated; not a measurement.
{"formula": "AgZnGaS3", "space_group": "Cm", "property": "point defect", "of": {"defect": "Ga on Zn's site"}, "method": {"name": "r²SCAN supercell at one k-point, searched from several starting structures in PBEsol, corrected for its size, and set against HSE06's band edges", "program": "VASP 6.6.1, with our DFT code for the band edges and the permittivity, and pydefect 0.10.1 for the correction"}, "notes": ["Charges from +1 to −1 were calculated, in a supercell of 48 atoms whose images lie 9.5 Å apart. There, at one mean-value k-point, away from Γ, VASP relaxed twelve defect structures with PBEsol, and then, with r²SCAN, the best at each charge that the defect held. A relaxation stops, often at its first step in the second functional, once it is predicted to gain under 4 meV more in the first or 8 meV in the second, and that gain is counted. One that runs out of steps may have up to 50 meV left. The size correction (after Kumagai and Oba) uses a static permittivity of 8.6 to 9.4 by axis.", "Only the nearest neighbours are listed, so longer bonds may be left out.", "The remaining notes are on the crystal's structure and ground state.", "r²SCAN puts Cu's and Ag's filled d levels too high, so such a compound's gap is typically 0.6 to 1.1 eV too narrow, and can close."], "values": {"host_band_gap_eV": 1.93, "stable_charges": [1, 0], "transition_levels": [{"charges": "+1/0", "above_valence_band_eV": 1.9, "below_conduction_band_eV": 0.03, "kind": "shallow donor"}], "formation_energy_with_fermi_level_at_valence_band_top_eV": {"+1": -0.66, "0": 1.24, "-1": 3.33}, "formation_energy_with_fermi_level_in_mid_gap_eV": 0.31, "growth_for_these_energies": {"favours_the_defect": "most", "chemical_potentials_from_elements_at_0_K_eV": {"Ga": -0.94, "Zn": -1.17}, "in_equilibrium_with": ["the phases into which the crystal would decompose, in its place", "elemental Ag", "solid ZnS from the Materials Project", "solid AgGaS₂ from the Materials Project", "solid ZnGa₂S₄ from the Materials Project"]}, "opposite_growth": {"chemical_potentials_from_elements_at_0_K_eV": {"Ga": -2.29, "Zn": -1.93}, "in_equilibrium_with": ["the phases into which the crystal would decompose, in its place", "solid ZnS from the Materials Project", "solid AgGaS₂ from the Materials Project", "solid AgS₂ (structure by analogy)", "solid Ag₂S from the Materials Project"], "adds_to_formation_energy_eV": 0.59}}, "structure": {"cell": {"a": 12.933, "b": 3.798, "c": 5.666, "beta": 115.86}, "sites": [["Ag", "2a", 0, 0, 0], ["Zn", "2a", 0.3326, 0, 0.3155], ["Ga", "2a", 0.6638, 0, 0.6643], ["S", "2a", 0.1777, 0, 0.4378], ["S", "2a", 0.4986, 0, 0.6981], ["S", "2a", 0.8182, 0, 0.0662]], "relaxed_in": "r²SCAN", "starting_structure": "a calculated one, made by putting other elements into a structure from the Materials Project or the Crystallography Open Database and relaxing it with the learned potential PET-OMat"}, "ground_state": {"method": "r²SCAN", "program": "our DFT code", "energy_above_hull_meV_per_atom": 22, "magnetic_order": "none"}, "notes_on_the_results": {"notes": ["Aligned by the mean electrostatic potential, HSE06's valence-band top lies 0.47 eV below r²SCAN's, and its conduction-band bottom 0.21 eV above r²SCAN's, whose gap is 1.25 eV with the supercell's settings. Unless it is said below, a deep level stays put while those edges move, so its depth changes by that edge's shift.", "The level (+1/0) is shallow: no deeper state of its electron was found by a search that began in PBEsol, and a hydrogen-like model with a calculated band mass of 0.2 free-electron masses binds it by roughly 0.034 eV. No negative state was found to be stable in the gap (though the crossing (+1/−1) lies only 0.06 eV inside the conduction band).", "At a charge of +1, it has 4 S at 2.25 to 2.34 Å, where Zn had 4 S at 2.29 to 2.39 Å.", "At a charge of −1 it or the atoms near it can rearrange, but the best such structure that was found misses being stable by 0.16 eV where it comes nearest: it has 3 S at 2.48 to 2.52 Å, 2 Ag at 2.70 Å and 1 Ga at 2.99 Å, where Zn had 4 S at 2.29 to 2.39 Å (of which 1 S is now 3.94 Å away), and lies 1.6 Å off the site.", "These energies put the crystal 22 meV per atom above its competing phases of other formulas, which is within the functional's error, so it is taken as level with them, which narrows the chemical potentials' range or fixes them.", "With the Fermi level less than 0.66 eV above the valence-band top its energy is below zero, so it would form until it had pushed the Fermi level back."], "on_the_method": {"known_error": "This sort of defect wasn't checked systematically, but donors' levels deeper than 0.1 eV were 0.4 eV from measured ones on average, and anion vacancies' 0.6 eV; formation energies were 0.5 eV off for Schottky and Frenkel pairs, nearly all in halides, and a like calculation of neutral oxygen vacancies was 0.8 eV off."}}, "run_times": {"this_property": ["Our DFT code, r²SCAN single point (6 atoms, 64 k-points): 4 s on 4 vCPUs (AMD EPYC 9R45).", "Our DFT code, HSE06 single point with band energies (6 atoms, 135 k-points, bands at 1 k-point): 69 s on 16 vCPUs (Intel Xeon).", "Our DFT code, r²SCAN single point with band energies (6 atoms, 135 k-points, bands at 4 k-points): 13 s on 4 vCPUs (Intel Xeon).", "Our DFT code, r²SCAN DFPT Γ-point phonons, permittivity and Born charges with their ground state (6 atoms, 200 k-points, 1,372-point k-mesh for the density and further k-points of its own for the field's response): 49 s on 16 vCPUs (AMD EPYC).", "pydefect, finite-size charge corrections, 18 runs: 1 to 4 s each on 4 vCPUs (AMD EPYC), summing to 38 s.", "Its runs, timed or not, include those on the perfect crystal, and any on an element, but not those behind its hull of competing phases."]}}